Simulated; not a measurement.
{"formula": "Sc5BS4", "space_group": "I4/m", "property": "Bader charges", "method": {"name": "r²SCAN, with Bader's analysis of the density", "program": "our DFT code", "known_error": "In our tests on over 100 crystals, our DFT code's and VASP's mean charges of an element differed by 0.01 e in the median, and by about 0.3 e at most, in perchlorates, where our DFT code's match a calculation with all the electrons."}, "notes": ["A Bader charge is not an oxidation state: in a salt it's usually smaller, and in an alloy it also counts how the atoms share the space.", "Our own script averages the atoms' charges, and gives any maximum of the density on a bond between two like atoms of a non-metal or metalloid to those atoms.", "Electrons between the atoms, as in an electride, count as an atom's unless the density has a maximum there."], "structure": {"cell": {"a": 8.187, "c": 5.157}, "sites": [["Sc", "2a", 0, 0, 0], ["Sc", "8h", 0.2251, 0.4082, 0], ["B", "2b", 0, 0, 0.5], ["S", "8h", 0.0957, 0.6973, 0]], "relaxed_in": "r²SCAN", "starting_structure": "a calculated one from the Alexandria database"}, "values": {"mean_charges_e": {"Sc": 1.66, "B": -2.23, "S": -1.52}, "mean_basin_volumes_Å3": {"Sc": 10.6, "B": 21.9, "S": 24.5}}, "ground_state": {"method": "r²SCAN", "program": "our DFT code", "energy_above_hull_meV_per_atom": 14, "magnetic_order": "none"}, "run_times": {"this_property": ["Our DFT code, r²SCAN single point with Bader charges (10 atoms, 500 k-points): 16 s on 4 vCPUs (AMD EPYC)."]}}